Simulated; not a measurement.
{"step": "Mo((CH3)3CNH)(NH)* + H* → Mo(NH)* + (CH3)3CNH2*", "face": "β-Mo₂N(001)", "about": "Part of a network of reactions for the thermal atomic layer deposition of Mo2N on itself. The slab was cut from the crystal at rev-vdW-DF2's lattice (a = 4.244, c = 7.987 Å), and is 10.3 Å thick, with its lowest 67% of atoms held and Mo and N outermost. In rev-vdW-DF2 it had the lowest surface energy of 12 endings with the film's own formula, of 8 low-index faces that aren't polar, each in its smallest cell. In rev-vdW-DF2's tests of this slab with Cl, CO and an adatom, a finer k-mesh than the energies' moved an energy of adsorption by up to 0.03 eV (1.3%), a wider cell (where the site was the same) by 0.01 eV (0.4%), and more held layers by 0.01 eV (0.6%), where the percentages are of those energies' mean size. In rev-vdW-DF2 3.5% of the bulk crystal's phonon modes are imaginary, down to 125i cm⁻¹, so it may distort, though this slab didn't. By that functional's static energies this ending would take up more N wherever the film is stable, so a lone fragment here binds to a face that would probably be partly covered. Vibrations are taken on a rigid slab, so by the reduced mass the stretch of a bond to one of its N, other than H's, can be a quarter or more too low. The film is taken to be this form of the crystal, though it may grow in another, or be amorphous.", "method": "Plane-wave PAW DFT in our DFT code. rev-vdW-DF2 made the structures and vibrations, from starts that learned potentials proposed, and r²SCAN+rVV10, optB88-vdW and RPBE are single points on those structures. optB88-vdW is close kin to rev-vdW-DF2, so their agreement shows little, and RPBE has no dispersion, so it binds large fragments too weakly. A star marks what is adsorbed. Each fragment is alone in its cell on a clean face, where a film that grows is crowded and rough. Energies are electronic, with no zero-point energy unless they say so. The slab is Mo72N36, with its lowest 72 atoms held, in a cell of 1.08 nm² by 30 Å, with a dipole correction. Its k-mesh is 2×2 shifted for structures and 3×3 shifted for energies, which are extrapolated from a Gaussian smearing of 0.2 eV. Each energy had a search for lower electronic states. rev-vdW-DF2's also tested for a magnet, and the other methods have spin only where it found one. Wavenumbers are with the slab held still, so by the reduced mass the stretch of a bond to one of its atoms is too low, by up to about half where that atom is much the lighter. Reactants and products are each at their lowest found, and apart, from runs that aren't among those timed here. Atoms count as bonded within 1.22 times the sum of their covalent radii plus 0.1 Å, and hollows of different stacking aren't told apart.", "search": "The learned potential PET-MAD began 36 scans and 80 guesses with the bonds half made, and refined the lowest. Another learned potential climbed from 32 copies of the lowest tops. DFT tried 1 of the lowest paths, and a lower one may exist. Moves between sites and conformers are taken to be faster than the step. One calculator jumped between all these structures, which is the likely cause of any warning on its trajectory's energy.", "known_errors": ["Against 15 barriers of small molecules on Ru, Rh, Ir and NiAl, derived from measurements (three are those of functionals that match molecular beams, one of them RPBE), the mean absolute error was 0.41 eV (46% of the mean size) in rev-vdW-DF2, 0.50 (55%) in r²SCAN+rVV10, 0.35 (39%) in optB88-vdW and 0.16 (18%) in RPBE. On average rev-vdW-DF2 put the 7 from the gas 0.56 eV (77%) too low, the 5 splittings on the surface 0.29 eV (31%) too low and the 3 recombinations 0.28 eV (22%) too high. In rev-vdW-DF2, 29 differences between them of over 0.2 eV (0.87 on average) were 58% off, and 86% had the right sign. So rev-vdW-DF2 missed our pass mark (0.2 eV and 25%, with differences under 50% off and 85% right in sign). RPBE met it. Trends between faces are barely tested. No measured case had a halogen, a precursor or a large ligand, or was on Mo or a silicide.", "In all 26 whole reactions that were checked against tabulated enthalpies (of metal halides, carbonyls and RuO₄), all four methods put the way from the gaseous precursor to the film too far uphill, by a mean 1.6 to 1.9 eV a molecule (47% to 57% of the mean size). Their spread doesn't show this error, and how it's shared among the steps is unknown.", "A random 162 steps were searched again on PET-MAD alone, about three times as hard and from another seed. In rev-vdW-DF2 its top was over 0.1 eV lower (about 14% of a typical barrier) in 24, and that much higher in 11. Only 10 of the lower ones were converged saddles that lead to the products, and those were at most 0.5 eV lower.", "As a test of the program alone, VASP made r²SCAN+rVV10 single points on the same structures for 1099 steps of smaller fragments without spin. Its barriers differed from our DFT code's by a mean 0.004 eV (0.6% of their mean size), and by at most 0.03."], "outcome": "On the lowest proposed path DFT couldn't converge this step's saddle, so the barrier is only an estimate, which may be too high or too low. The top is no stationary point: DFT relaxed it with its reacting coordinates held where PET-MAD's path was highest, and with springs on any other bond within the adsorbate that was about to part. ", "reaction_energy_eV": {"rev-vdW-DF2": 1.27, "r²SCAN+rVV10": 1.39, "optB88-vdW": 1.2, "RPBE": 1.03, "range": "0.36 eV, 29% of their mean size (0.19 eV without RPBE)", "signs": "agree"}, "in_rev-vdW-DF2": {"apart": {"Mo((CH3)3CNH)(NH)*": "Mo to 4 Mo; N to 1 Mo (×2)", "H*": "H to 4 Mo", "Mo(NH)*": "Mo to 4 Mo; N to 1 Mo", "(CH3)3CNH2*": "N to 1 Mo"}, "at_the_top": {"bonds_to_the_slab_Å": {"Mo1–Mo(s)": [2.49, 2.61, 2.78, 2.81], "N15–Mo(s)": [2.29, 2.3], "N17–Mo(s)": [2.08], "H19–Mo(s)": [1.83]}, "own_bonds_Å": {"C2–C6": 1.53, "C6–C7": 1.54, "C6–C11": 1.53, "C6–N15": 1.51, "Mo1–N17": 1.89}, "bader_charge_e": -0.79, "bader_charges_e": {"Mo1": 0.57, "C2": 0.01, "C6": 0.33, "C7": 0.01, "C11": 0.02, "N15": -1.02, "N17": -1.2}, "work_function_eV": {"clean": 4.15, "with_it": 3.26}, "d_band_centre_of_the_bonded_atoms_when_clean_eV": -0.29, "largest_move_of_a_slab_atom_Å": 0.21, "wavenumbers_cm-1": "999i 61 74 78 91 126 167 180 190 214 217 266 325 337 362 372 380 448 470 503 516 605 623 710 745 853 886 897 905 974 1010 1065 1134 1171 1209 1303 1325 1338 1365 1388 1409 1424 1433 1447 1450 1591 2791 2802 2930 2957 2964 2993 3008 3017 3025 3284 3380"}}, "doubts": ["Some of these results are doubtful; see the notes after them."], "notes_on_the_results": {"doubts": ["Mo(NH)* had the program's warning on its electronic state: density in vacuum."]}, "run_times": ["a search for a fragment's poses with the learned potential PET-MAD (126 atoms): 1,979 s on 16 vCPUs (Intel Xeon).", "a search for a step's saddles with the learned potential PET-MAD (127 atoms): 5,074 s on 16 vCPUs (AMD EPYC).", "rev-vdW-DF2 search for a saddle and its ends in our DFT code, with the learned potential PET-MAD choosing the steps (127 atoms): 8,630 s on 16 vCPUs (AMD EPYC).", "rev-vdW-DF2 relaxation of a slab in our DFT code (108 atoms): 56 s on 16 vCPUs (AMD EPYC).", "rev-vdW-DF2 single point on a slab in our DFT code, with a search for lower electronic states, 3 runs (108 to 127 atoms): 44 to 733 s each on 16 vCPUs (AMD EPYC, Intel Xeon).", "r²SCAN+rVV10 single point on a slab in our DFT code, with a search for lower electronic states, 2 runs (108 to 127 atoms): 206 to 544 s each on 16 vCPUs (AMD EPYC, Intel Xeon).", "optB88-vdW single point on a slab in our DFT code, with a search for lower electronic states, 2 runs (108 to 127 atoms): 107 to 179 s each on 16 vCPUs (Intel Xeon).", "RPBE single point on a slab in our DFT code, with a search for lower electronic states, 2 runs (108 to 127 atoms): 61 to 69 s each on 16 vCPUs (AMD EPYC).", "searches for saddles and their ends with a learned potential, and not DFT (127 atoms): 30 s on one shared H100.", "rev-vdW-DF2 force constants of an adsorbate by finite differences in our DFT code, 4 runs (127 atoms): 512 to 1,808 s each on 16 vCPUs (AMD EPYC, Intel Xeon)."]}